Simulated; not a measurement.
{"material": "P6₃/mmc Ta₃AlC₂(0001) on Fm-3m TiC(100)", "family": "joints between two conductors", "design": {"substrate": "TiC", "film": "Ta3AlC2", "fit": 1}, "method": "One abrupt interface between two stoichiometric slabs in vacuum, at 0 K, with the film strained to the substrate. Indices are on the axes of each space group's standard setting. Each crystal was relaxed beforehand in r²SCAN+rVV10 in VASP. The learned potential PET-MAD ranked its faces and endings, and with D3 chose the arrangement, and but for magnetic metals and some other magnets set the film's thinning and inner displacements and each slab's far face, which DFT holds as they are. r²SCAN+rVV10 in our DFT code (PAW, 480 eV, dipole correction) relaxed up to 6 Å on each side of the interface, and the same atoms of each slab alone, for up to three pairs of endings. The values are those of the pair with the highest work of separation less the cost of its two cuts, which is the potential's less what the bare slabs gain in DFT.", "check_against_measurements": {"summary": "The works were compared with published values for 30 pairs. The 6 pairs of solid elements, whose values rest on estimated surface energies, were 0.27 J/m² off (root mean square), but the 24 of a metal on a carbide, nitride or boride, mostly measured as liquid drops and then raised by 28% (the median by which the solid metals' calculated surface energies exceed their liquids' measured surface tensions), were 1.3 J/m² too high on average, and their differences hardly beat predicting none (1.15 against 1.26 J/m²). The work functions of 41 faces, nearly all of elements, were 0.31 eV off, and 0.11 eV too low on average. Works between other compounds, and the distance, are unchecked. About a fifth of the library was added after this comparison: most of its magnets, ordered alloys and semimetals, every crystal of over 24 atoms, and those with Pr, Nd or a noble gas.", "properties": {"work of separation": {"bar": "missed, with an error in a change of 1.18 J/m², against a bar of 0.45 and 1.44 for predicting no change", "least_change_taken_as_resolved": "1.45 J/m²"}, "contact potential": {"bar": "missed, with an error in a change of 0.41 eV, against a bar of 0.30 and 0.82 for predicting no change", "least_change_taken_as_resolved": "0.45 eV"}}}, "warnings": ["Nothing tests how far the two crystals would react in time, or whether this interface could be grown. Other faces, endings or oxygen contents can give very different values."], "substrate": {"formula": "TiC", "space_group": "Fm-3m", "lattice_lengths_A": [4.326, 4.326, 4.326], "face": "(100)", "cells_in_the_ending": 1, "outer_planes_before_relaxing": "TiC, TiC at 2.2 Å", "on_the_relaxed_bare_face": "each element's outermost atom lies at a depth of 0.0 Å for C and 0.1 Å for Ti", "bare_work_function_eV": 4.6}, "film": {"formula": "Ta3AlC2", "space_group": "P6_3/mmc", "lattice_lengths_A": [3.081, 3.081, 19.154], "face": "(0001)", "cells_in_the_ending": 1, "outer_planes_before_relaxing": "Ta, C at 1.3 Å, Ta at 2.6 Å", "on_the_relaxed_bare_face": "each element's outermost atom lies at a depth of 0.0 Å for Ta, 1.2 Å for C and 7.3 Å for Al", "note": "The lattice lengths are the unstrained crystal's, and the bare levels the strained film's.", "bare_work_function_eV": 5.06}, "fit": "8 cells of Ta₃AlC₂(0001) on 7 of TiC(100), with [11-20] along [011], in 65.5 Å² and 180 atoms; the film is strained by +0.3% and −0.7% in the plane and +0.4% along its normal", "values": {"work_of_separation_J_per_m2": 4.42, "shortest_distance_across_A": 2.23, "contact_potential_eV": 0.46}, "standard_errors": {}, "definitions": {"work_of_separation_J_per_m2": "The energy to part the interface into two relaxed slabs, with the film still strained.", "shortest_distance_across_A": "The shortest distance between an atom of the substrate and one of the film.", "contact_potential_eV": "The film's work function less the substrate's, on the bare faces that join."}, "search": ["the learned potential PET-MAD, with D3's dispersion, relaxed 32 placings of 2 pairs of endings, and has a work of separation of 5.03 J/m² for this one", "TiC ends, before relaxing and in one cell of its face, in TiC, TiC at 2.2 Å", "Ta₃AlC₂ ends, before relaxing and in one cell of its face, in Ta, C at 1.3 Å, Ta at 2.6 Å"], "other_endings": [], "bonding": "shortest distance across 2.23 Å (Ta–C, the film's atom first); contacts within 1.17 times their covalent radii and 0.7 Å of both atoms' shortest: Ta–C 19.8 per nm² at 2.23–2.46 Å, Ta–Ti 12.2 per nm² at 2.60–2.97 Å", "structure": {"cell_A": [[3.059, 0.0, 0.0], [0.0, 21.412, 0.0], [0.0, 0.0, 43.2]], "symbols": "Ti C Ti C Ti C Ti C Ti C Ti C Ti C Ti C Ti C Ti C Ti C Ti C Ti C Ti C Ti C Ti C Ti C Ti C Ti C Ti C Ti C Ti C Ti C Ti C Ti C Ti C Ti C Ti C Ti C Ti C Ti C Ti C Ti C Ti C Ti C Ti C Ti C Ti C Ti C Ti C Ti C Ti C Al Ta C Ta C Ta Al Ta C Ta C Ta Al Ta C Ta C Ta Al Ta C Ta C Ta Al Ta C Ta C Ta Al Ta C Ta C Ta Al Ta C Ta C Ta Al Ta C Ta C Ta Al Ta C Ta C Ta Al Ta C Ta C Ta Al Ta C Ta C Ta Al Ta C Ta C Ta Al Ta C Ta C Ta Al Ta C Ta C Ta Al Ta C Ta C Ta Al Ta C Ta C Ta", "substrate_atoms": 84, "positions_from_the_learned_potential_A": [[1.53, 1.53, 6.71], [3.06, 0.0, 6.61], [3.06, 0.0, 8.8], [1.53, 1.53, 8.79], [1.53, 1.53, 10.95], [3.06, 21.41, 10.94], [3.06, 0.01, 13.08], [1.53, 1.53, 13.09], [1.53, 1.53, 15.22], [3.06, 21.41, 15.24], [0.0, 0.06, 17.29], [1.53, 1.52, 17.43], [1.53, 4.59, 6.71], [3.06, 3.06, 6.61], [3.06, 3.06, 8.8], [1.53, 4.59, 8.79], [1.53, 4.59, 10.95], [3.06, 3.06, 10.94], [0.0, 3.06, 13.08], [1.53, 4.58, 13.11], [1.53, 4.56, 15.21], [3.06, 3.05, 15.24], [0.0, 3.0, 17.27], [1.53, 4.56, 17.76], [1.53, 7.65, 6.71], [3.06, 6.12, 6.61], [3.06, 6.12, 8.8], [1.53, 7.65, 8.79], [1.53, 7.65, 10.95], [3.06, 6.12, 10.94], [3.06, 6.12, 13.08], [1.53, 7.65, 13.1], [1.53, 7.6, 15.23], [3.06, 6.07, 15.23], [3.06, 6.06, 17.27], [1.53, 7.54, 17.41], [1.53, 10.71, 6.71], [3.06, 9.18, 6.61], [3.06, 9.18, 8.8], [1.53, 10.71, 8.79], [1.53, 10.71, 10.95], [3.06, 9.18, 10.94], [3.06, 9.18, 13.11], [1.53, 10.71, 13.16], [1.53, 10.71, 15.28], [3.06, 9.17, 15.28], [0.0, 9.01, 17.28], [1.53, 10.64, 18.0], [1.53, 13.77, 6.71], [3.06, 12.24, 6.61], [3.06, 12.24, 8.8], [1.53, 13.76, 8.79], [1.53, 13.77, 10.95], [3.06, 12.23, 10.94], [3.06, 12.24, 13.13], [1.53, 13.76, 13.16], [1.53, 13.77, 15.26], [3.06, 12.24, 15.4], [3.06, 12.23, 17.49], [1.52, 13.84, 18.05], [1.53, 16.82, 6.71], [3.06, 15.29, 6.61], [3.06, 15.3, 8.8], [1.53, 16.82, 8.79], [1.53, 16.83, 10.95], [3.06, 15.29, 10.94], [0.0, 15.3, 13.1], [1.53, 16.82, 13.1], [1.53, 16.87, 15.22], [0.0, 15.3, 15.28], [0.0, 15.47, 17.28], [1.53, 16.94, 17.41], [1.53, 19.88, 6.71], [3.06, 18.35, 6.61], [3.06, 18.36, 8.8], [1.53, 19.88, 8.79], [1.53, 19.89, 10.95], [3.06, 18.35, 10.94], [0.0, 18.36, 13.08], [1.53, 19.89, 13.11], [1.53, 19.91, 15.19], [3.06, 18.4, 15.23], [0.0, 18.41, 17.25], [1.53, 19.89, 17.83], [1.53, 8.66, 36.59], [1.52, 6.88, 34.39], [3.05, 7.77, 33.14], [1.52, 8.67, 31.83], [1.52, 6.89, 30.52], [3.05, 7.78, 29.25], [1.52, 8.68, 27.02], [3.05, 7.79, 24.79], [1.52, 6.87, 23.55], [1.53, 8.64, 22.25], [3.05, 7.86, 20.87], [1.53, 7.07, 19.56], [3.05, 5.98, 36.59], [3.05, 4.2, 34.39], [1.52, 5.1, 33.14], [3.05, 5.99, 31.83], [3.05, 4.21, 30.52], [1.52, 5.11, 29.25], [3.05, 6.0, 27.02], [1.52, 5.11, 24.79], [3.05, 4.22, 23.51], [3.06, 6.02, 22.19], [1.52, 5.21, 20.86], [3.06, 4.32, 19.64], [1.53, 3.3, 36.59], [1.52, 1.52, 34.39], [3.05, 2.42, 33.14], [1.52, 3.31, 31.83], [1.52, 1.53, 30.52], [3.05, 2.43, 29.25], [1.52, 3.33, 27.02], [3.05, 2.43, 24.79], [1.52, 1.54, 23.5], [1.53, 3.33, 22.17], [3.06, 2.46, 20.84], [1.53, 1.53, 19.6], [3.05, 0.63, 36.59], [3.05, 20.26, 34.39], [1.52, 21.15, 33.14], [3.05, 0.64, 31.83], [3.05, 20.27, 30.52], [1.52, 21.17, 29.25], [3.05, 0.65, 27.02], [1.52, 21.17, 24.79], [3.05, 20.27, 23.5], [3.06, 0.64, 22.17], [1.53, 21.15, 20.83], [3.06, 20.11, 19.63], [1.53, 19.36, 36.59], [1.52, 17.58, 34.39], [3.05, 18.48, 33.14], [1.52, 19.37, 31.83], [1.52, 17.59, 30.52], [3.05, 18.49, 29.25], [1.52, 19.39, 27.02], [3.05, 18.49, 24.79], [1.52, 17.59, 23.52], [1.53, 19.35, 22.17], [3.05, 18.39, 20.86], [1.53, 17.41, 19.57], [3.05, 16.69, 36.59], [3.05, 14.9, 34.39], [1.52, 15.8, 33.14], [3.05, 16.7, 31.83], [3.05, 14.92, 30.52], [1.52, 15.81, 29.25], [3.05, 16.71, 27.02], [1.52, 15.82, 24.79], [3.05, 14.93, 23.57], [3.06, 16.68, 22.2], [1.52, 15.73, 20.89], [3.05, 14.63, 19.72], [1.53, 14.01, 36.59], [1.52, 12.23, 34.39], [3.05, 13.12, 33.14], [1.52, 14.02, 31.83], [1.52, 12.24, 30.52], [3.05, 13.14, 29.25], [1.52, 14.03, 27.02], [3.05, 13.14, 24.79], [1.52, 12.25, 23.6], [1.52, 14.04, 22.32], [3.05, 13.08, 21.09], [1.52, 12.24, 19.81], [3.05, 11.33, 36.59], [3.05, 9.55, 34.39], [1.52, 10.45, 33.14], [3.05, 11.34, 31.83], [3.05, 9.56, 30.52], [1.52, 10.46, 29.25], [3.05, 11.36, 27.02], [1.52, 10.46, 24.79], [3.05, 9.54, 23.57], [3.05, 11.32, 22.33], [1.52, 10.45, 21.08], [3.05, 9.8, 19.75]], "relaxed_positions_A": [[1.53, 1.53, 6.71], [3.06, 0.0, 6.61], [3.06, 0.0, 8.8], [1.53, 1.53, 8.79], [1.53, 1.53, 10.95], [3.06, 21.41, 10.94], [3.06, 0.01, 13.06], [1.53, 1.53, 13.09], [1.53, 1.52, 15.2], [3.06, 21.42, 15.25], [-0.0, 0.07, 17.31], [1.53, 1.52, 17.43], [1.53, 4.59, 6.71], [3.06, 3.06, 6.61], [3.06, 3.06, 8.8], [1.53, 4.59, 8.79], [1.53, 4.59, 10.95], [3.06, 3.06, 10.94], [-0.0, 3.05, 13.06], [1.53, 4.58, 13.1], [1.53, 4.55, 15.16], [3.06, 3.05, 15.24], [-0.0, 2.99, 17.28], [1.53, 4.53, 17.8], [1.53, 7.65, 6.71], [3.06, 6.12, 6.61], [3.06, 6.12, 8.8], [1.53, 7.65, 8.79], [1.53, 7.65, 10.95], [3.06, 6.12, 10.94], [3.06, 6.12, 13.07], [1.53, 7.65, 13.11], [1.53, 7.6, 15.22], [3.06, 6.06, 15.24], [3.06, 6.01, 17.29], [1.53, 7.5, 17.43], [1.53, 10.71, 6.71], [3.06, 9.18, 6.61], [3.06, 9.18, 8.8], [1.53, 10.71, 8.79], [1.53, 10.71, 10.95], [3.06, 9.18, 10.94], [3.06, 9.17, 13.1], [1.53, 10.71, 13.17], [1.53, 10.7, 15.26], [3.06, 9.16, 15.31], [-0.0, 8.95, 17.34], [1.53, 10.62, 18.08], [1.53, 13.77, 6.71], [3.06, 12.24, 6.61], [3.06, 12.24, 8.8], [1.53, 13.76, 8.79], [1.53, 13.77, 10.95], [3.06, 12.23, 10.94], [3.06, 12.23, 13.11], [1.53, 13.76, 13.16], [1.53, 13.78, 15.25], [3.06, 12.24, 15.42], [3.06, 12.22, 17.54], [1.53, 13.86, 18.17], [1.53, 16.82, 6.71], [3.06, 15.29, 6.61], [3.06, 15.3, 8.8], [1.53, 16.82, 8.79], [1.53, 16.83, 10.95], [3.06, 15.29, 10.94], [-0.0, 15.3, 13.1], [1.53, 16.83, 13.11], [1.53, 16.87, 15.22], [-0.0, 15.31, 15.31], [-0.0, 15.53, 17.35], [1.53, 16.97, 17.43], [1.53, 19.88, 6.71], [3.06, 18.35, 6.61], [3.06, 18.36, 8.8], [1.53, 19.88, 8.79], [1.53, 19.89, 10.95], [3.06, 18.35, 10.94], [-0.0, 18.35, 13.07], [1.53, 19.89, 13.1], [1.53, 19.92, 15.15], [3.06, 18.41, 15.24], [-0.0, 18.45, 17.27], [1.53, 19.92, 17.86], [1.53, 8.65, 36.69], [1.53, 6.87, 34.49], [3.06, 7.77, 33.25], [1.53, 8.66, 31.93], [1.53, 6.88, 30.62], [3.06, 7.78, 29.35], [1.53, 8.68, 27.12], [3.06, 7.78, 24.89], [1.53, 6.87, 23.63], [1.53, 8.66, 22.33], [3.06, 7.84, 20.99], [1.53, 7.07, 19.65], [3.06, 5.98, 36.69], [3.06, 4.19, 34.49], [1.53, 5.09, 33.25], [3.06, 5.99, 31.93], [3.06, 4.21, 30.62], [1.53, 5.1, 29.35], [3.06, 6.0, 27.12], [1.53, 5.11, 24.89], [3.06, 4.21, 23.6], [3.06, 6.01, 22.27], [1.53, 5.18, 20.94], [3.06, 4.28, 19.71], [1.53, 3.3, 36.69], [1.53, 1.52, 34.49], [3.06, 2.42, 33.25], [1.53, 3.31, 31.93], [1.53, 1.53, 30.62], [3.06, 2.43, 29.35], [1.53, 3.32, 27.12], [3.06, 2.43, 24.89], [1.53, 1.54, 23.6], [1.53, 3.31, 22.26], [3.06, 2.43, 20.96], [1.53, 1.55, 19.65], [3.06, 0.62, 36.69], [3.06, 20.25, 34.49], [1.53, 21.15, 33.25], [3.06, 0.63, 31.93], [3.06, 20.27, 30.62], [1.53, 21.16, 29.35], [3.06, 0.65, 27.12], [1.53, 21.16, 24.89], [3.06, 20.27, 23.6], [3.06, 0.63, 22.25], [1.53, 21.15, 20.92], [3.06, 20.12, 19.71], [1.53, 19.36, 36.69], [1.53, 17.58, 34.49], [3.06, 18.47, 33.25], [1.53, 19.37, 31.93], [1.53, 17.59, 30.62], [3.06, 18.49, 29.35], [1.53, 19.38, 27.12], [3.06, 18.49, 24.89], [1.53, 17.59, 23.62], [1.53, 19.35, 22.28], [3.06, 18.4, 20.98], [1.53, 17.44, 19.66], [3.06, 16.68, 36.69], [3.06, 14.9, 34.49], [1.53, 15.8, 33.25], [3.06, 16.69, 31.93], [3.06, 14.91, 30.62], [1.53, 15.81, 29.35], [3.06, 16.71, 27.12], [1.53, 15.81, 24.89], [3.06, 14.93, 23.66], [3.06, 16.69, 22.3], [1.53, 15.74, 20.99], [3.06, 14.65, 19.79], [1.53, 14.01, 36.69], [1.53, 12.22, 34.49], [3.06, 13.12, 33.25], [1.53, 14.02, 31.93], [1.53, 12.24, 30.62], [3.06, 13.13, 29.35], [1.53, 14.03, 27.12], [3.06, 13.13, 24.89], [1.53, 12.24, 23.68], [1.53, 14.03, 22.4], [3.06, 13.09, 21.16], [1.53, 12.23, 19.86], [3.06, 11.33, 36.69], [3.06, 9.55, 34.49], [1.53, 10.44, 33.25], [3.06, 11.34, 31.93], [3.06, 9.56, 30.62], [1.53, 10.46, 29.35], [3.06, 11.35, 27.12], [1.53, 10.46, 24.89], [3.06, 9.54, 23.66], [3.06, 11.34, 22.4], [1.53, 10.47, 21.14], [3.06, 9.76, 19.81]], "largest_force_eV_per_A": 0.059}, "run_times": ["structure search with the learned potential PET-MAD and D3 (180 atoms): 217 s on 16 vCPUs (AMD EPYC).", "r²SCAN+rVV10 relaxation of a slab in our DFT code, 3 runs (84 to 180 atoms): 130 to 1,024 s each on 16 vCPUs (AMD EPYC).", "r²SCAN+rVV10 single point of a slab in our DFT code, 3 runs (84 to 180 atoms): 63 to 490 s each on 16 vCPUs (AMD EPYC, Intel Xeon)."]}